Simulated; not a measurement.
{"material": "ZnO with Li on 8.33% of the cation sites and Y on 8.33% of the cation sites, stress-free", "series": ["ZnO with 4 Li on cation sites and 4 X on cation sites, in a cell of 48 formula units, stress-free: the element X changes", "ZnO with n Li on cation sites and n Y on cation sites, in a cell of 48 formula units, stress-free: the number n changes"], "method": "Plane-wave PAW DFT in our DFT code, with static nuclei, in a neutral periodic cell of 48 formula units, Zn40Li4Y4O48. Structures were searched with the learned potential PET-MAD, which also proposed the steps, and relaxed on r²SCAN+rVV10's forces at the k-point (¼, ¼, ¼). Values in r²SCAN, PBEsol and LDA are each relaxed again in that functional, on its own lattice, and HSE06's are single points on the r²SCAN+rVV10 structures. Energies, gaps and charges are taken on four k-points that include Γ, after a search for lower electronic states, which also tries spin in the main method, and in the others if the gap is narrow. A gap is between the last filled and the first empty level there, a defect's included. The smooth cutoff is centred at 570 eV, or 510 eV in HSE06. The cell's size and c/a are free, and it keeps its hexagonal shape. The cations are in one fixed quasi-random arrangement. Coordinations are Hoppe's effective ones, with their weighted bond lengths. The dopants' and vacancies' sites aren't searched again in the reversed state, so it can differ in energy. Uniform reversal is a climbing elastic band on which the columns of atoms along c are held in step. The atoms are otherwise free. A barrier is its top over the starting state. That top wasn't tested for a second unstable direction, so a lower way may lie beside it. The polarisation is half the charge that a reversal moves along c, by Berry phases. Those phases, and the images' and the reversed state's energies, are at (¼, ¼, ¼). The steepest slope is the field along c at which the band's own path would run downhill throughout. Nothing is relaxed in a field, so it only estimates the intrinsic coercive field. Real films switch by nuclei and moving walls, at lower fields. The free path holds no atoms, and its barrier depends on the cell's size. It was searched with PET-MAD, on which its way between the saddles rests. The other methods have only the saddle that is highest in the main one.", "known_errors": ["The checks against measurements give mean differences, for r²SCAN+rVV10 unless another method is named. Our marks were set beforehand. A value's is in brackets, and changes between compositions or stresses have to be within 50% of their size, with 80% going the right way.", "The polarisation, against the remanent one of AlScN, AlBN, AlYN, AlGdN, GaScN and ZnMgO films: 7% off on 15 values (mark 10%); the changes are 37% off; 6 of 6 go the right way. This met our marks.", "The steepest slope of a uniform reversal's energy against its polarisation, in stress-free cells, against alloy films' coercive fields: 4.0 times as large on 9 values (mark 50%). This missed our marks. In clamped AlScN it's 6 times. Films switch by nuclei and moving walls.", "That slope's relative changes, against those of coercive fields: the changes are 39% off; 12 of 14 go the right way. This met our marks.", "Barriers have no measured values. Other dopants weren't checked, nor the effects of vacancies.", "VASP's r²SCAN+rVV10 differs by 1% on 6 barriers (of 228 meV per formula unit on average).", "In undoped crystals, on 24 barriers (of 409 meV per formula unit on average), the differences from the RPA are 3% for r²SCAN+rVV10, 4% for r²SCAN, 8% for PBEsol, 4% for LDA and 2% for HSE06.", "The free path is searched twice, the second time harder, and the lower sound one is kept. ", "Our DFT code warns that the Berry phases' mesh is coarse, but 2×2×4 k-points changed 7 polarisations by 0.2% at most.", "Another quasi-random arrangement of the dopants changed 12 uniform barriers by 4% on average, and 19 meV per formula unit at most."], "starting_state": {"r²SCAN+rVV10": {"a_A": 3.281, "c_A": 5.142, "c_over_a": 1.567, "mean_u": 0.3904, "least_and_most_buckling_of_a_column_A": [0.34, 0.63], "volume_per_cation_site_A3": 23.97, "by_element": {"Zn": {"coordination": 3.9, "bond_A": 1.969, "bader_charge_e": 1.28}, "Li": {"coordination": 3.9, "bond_A": 1.985, "bader_charge_e": 0.89}, "Y": {"coordination": 4.2, "bond_A": 2.148, "bader_charge_e": 2.15}, "O": {"coordination": 3.9, "bond_A": 1.985, "bader_charge_e": -1.32}}}, "gap_eV": {"r²SCAN+rVV10": 1.46, "HSE06": 2.74}}, "uniform_reversal": {"by the layered hexagonal structure": {"motion": "Each buckled layer flattens, and buckles the other way.", "barrier_meV_per_formula_unit": {"r²SCAN+rVV10": 62.7, "r²SCAN": 70.8, "PBEsol": 71.8, "LDA": 72.5, "HSE06": 77.5}, "polarisation_uC_per_cm2": {"r²SCAN+rVV10": 74.1, "r²SCAN": 74.0, "PBEsol": 75.0, "LDA": 77.2}, "steepest_slope_as_a_field_there_and_back_MV_per_cm": {"r²SCAN+rVV10": [10.1, 11.0], "r²SCAN": [11.7, 12.0], "PBEsol": [11.5, 12.0], "LDA": [11.6, 12.4]}, "reversed_state's_energy_meV_per_formula_unit": {"r²SCAN+rVV10": -4.4, "r²SCAN": -4.2, "PBEsol": -3.7, "LDA": -4.5}, "r²SCAN+rVV10": {"anions'_mean_travel_against_the_cations_A": 1.109, "effective_charge_of_an_anion_over_that_travel_e": -2.0, "images": {"charge_switched_uC_per_cm2": [0.0, 5.5, 12.8, 22.1, 34.4, 51.1, 73.5, 94.5, 112.2, 125.3, 134.9, 142.4, 148.1], "energy_meV_per_formula_unit": [0.0, 3.6, 13.3, 27.2, 42.7, 56.3, 62.9, 57.8, 43.3, 26.0, 10.4, -0.5, -4.4], "largest_force_left_eV_per_A": 0.03}}, "top": {"r²SCAN+rVV10": {"a_A": 3.445, "c_A": 4.514, "c_over_a": 1.311, "mean_u": 0.4973, "least_and_most_buckling_of_a_column_A": [0.0, 0.06], "volume_per_cation_site_A3": 23.19, "by_element": {"Zn": {"coordination": 4.2, "bond_A": 2.017, "bader_charge_e": 1.3}, "Li": {"coordination": 4.1, "bond_A": 2.052, "bader_charge_e": 0.9}, "Y": {"coordination": 4.7, "bond_A": 2.163, "bader_charge_e": 2.15}, "O": {"coordination": 4.2, "bond_A": 2.032, "bader_charge_e": -1.34}}}, "gap_eV": {"r²SCAN+rVV10": 1.42, "HSE06": 2.64}}}}, "lowest_free_path_found": {"search": "PET-MAD relaxed 10 paths, towards 1 reversed state. The one that was kept, by its r²SCAN+rVV10 top, began as the route by the layered hexagonal structure, taken as a moving front. It has 8 high summits in PET-MAD, of which r²SCAN+rVV10 refined 1.", "barrier_meV_per_formula_unit": {"r²SCAN+rVV10": 43.0, "r²SCAN": 42.3, "PBEsol": 42.0, "LDA": 45.2, "HSE06": 41.0}, "r²SCAN+rVV10": {"barrier_eV_per_cell": 2.06, "barrier_over_the_lowest_uniform_one": 0.69, "columns_at_the_top": {"under a fifth of the way": 5, "on their way": 4, "over four fifths of the way": 15}}, "top": {"r²SCAN+rVV10": {"a_A": 3.335, "c_A": 4.986, "c_over_a": 1.495, "mean_u": 0.5349, "least_and_most_buckling_of_a_column_A": [-0.53, 0.49], "volume_per_cation_site_A3": 24.02, "by_element": {"Zn": {"coordination": 3.9, "bond_A": 1.97, "bader_charge_e": 1.28}, "Li": {"coordination": 3.7, "bond_A": 1.968, "bader_charge_e": 0.89}, "Y": {"coordination": 4.6, "bond_A": 2.174, "bader_charge_e": 2.16}, "O": {"coordination": 3.9, "bond_A": 1.986, "bader_charge_e": -1.32}}}, "gap_eV": {"r²SCAN+rVV10": 1.51, "HSE06": 2.7}}}, "changes": {"from": "ZnO, stress-free", "the barrier to uniform reversal by the layered hexagonal structure, in meV per formula unit": {"r²SCAN+rVV10": -44.9, "r²SCAN": -48.0, "PBEsol": -49.9, "LDA": -51.9, "HSE06": -53.7, "methods_agree_on_the_sign": "yes"}, "the barrier on the lowest free path found, in meV per formula unit": {"r²SCAN+rVV10": -23.9, "r²SCAN": -19.6, "PBEsol": -17.8, "LDA": -22.0, "HSE06": -14.7, "methods_agree_on_the_sign": "yes"}, "the polarisation that reverses by the layered hexagonal structure, in μC/cm²": {"r²SCAN+rVV10": -11.3, "r²SCAN": -10.9, "PBEsol": -10.6, "LDA": -11.1, "methods_agree_on_the_sign": "yes"}}, "r²SCAN+rVV10_structure_at_the_top_by_the_layered_hexagonal_structure": {"cell_A": [[10.334, 0.0, 0.0], [0.0, 11.932, 0.0], [0.0, 0.0, 9.029]], "fractional_positions": {"Zn": "0.0018 0.9977 0.9705; 0.1687 0.2440 0.9723; 0.0034 0.1613 0.2225; 0.1682 0.4093 0.2132; 0.9984 0.9968 0.4752; 0.1645 0.2416 0.4748; 0.0021 0.1633 0.7239; 0.1636 0.4093 0.7359; 0.0048 0.5036 0.9630; 0.1616 0.7587 0.9498; 0.0004 0.6719 0.2234; 0.1679 0.9275 0.2322; 0.0014 0.5019 0.4855; 0.1628 0.7587 0.4921; 0.0008 0.6680 0.7229; 0.1704 0.9238 0.7135; 0.3345 0.0028 0.9701; 0.5001 0.2465 0.9632; 0.3349 0.1666 0.2316; 0.5011 0.4044 0.2108; 0.5057 0.2432 0.4825; 0.3364 0.1660 0.7152; 0.3375 0.4960 0.9564; 0.4936 0.7600 0.9466; 0.4963 0.9319 0.2223; 0.4918 0.7618 0.4981; 0.4991 0.9261 0.7229; 0.8322 0.2386 0.9616; 0.6629 0.1567 0.2123; 0.6656 0.9969 0.4740; 0.8315 0.2390 0.4856; 0.6625 0.1609 0.7323; 0.8358 0.4126 0.7263; 0.6631 0.4988 0.9505; 0.8384 0.7563 0.9607; 0.8344 0.9251 0.2129; 0.6692 0.4982 0.4977; 0.8381 0.7557 0.4863; 0.6660 0.6701 0.7250; 0.8308 0.9222 0.7321", "Li": "0.3346 0.0034 0.4752; 0.5075 0.4066 0.7376; 0.3290 0.6700 0.7350; 0.6644 0.9976 0.9705", "Y": "0.3202 0.6725 0.2119; 0.3376 0.4903 0.4934; 0.8383 0.4088 0.2226; 0.6657 0.6765 0.2232", "O": "0.0003 0.0010 0.2211; 0.1640 0.2476 0.2209; 0.9986 0.1637 0.4748; 0.1531 0.4078 0.4705; 0.9993 0.9997 0.7226; 0.1660 0.2474 0.7239; 0.0011 0.1658 0.9697; 0.1665 0.4153 0.9754; 0.0141 0.5083 0.2210; 0.1496 0.7649 0.2193; 0.9998 0.6654 0.4751; 0.1656 0.9199 0.4741; 0.0008 0.4991 0.7252; 0.1631 0.7532 0.7206; 0.9997 0.6671 0.9687; 0.1672 0.9193 0.9694; 0.3302 0.0046 0.2140; 0.5025 0.2438 0.2203; 0.3341 0.1736 0.4710; 0.5179 0.4085 0.4682; 0.3327 0.0036 0.7292; 0.5016 0.2473 0.7236; 0.3337 0.1698 0.9736; 0.5021 0.4162 0.9779; 0.3346 0.4898 0.2229; 0.4920 0.7670 0.2192; 0.3300 0.6716 0.4659; 0.4977 0.9199 0.4742; 0.3291 0.4939 0.7270; 0.5008 0.7506 0.7216; 0.3296 0.6660 0.9680; 0.4988 0.9190 0.9685; 0.6676 0.9957 0.2298; 0.8338 0.2329 0.2217; 0.6688 0.1638 0.4712; 0.8365 0.4141 0.4739; 0.6680 0.9994 0.7137; 0.8340 0.2484 0.7231; 0.6665 0.1666 0.9717; 0.8363 0.4153 0.9722; 0.6589 0.4970 0.2207; 0.8452 0.7592 0.2225; 0.6658 0.6669 0.4733; 0.8344 0.9160 0.4728; 0.6744 0.5025 0.7254; 0.8336 0.7506 0.7220; 0.6664 0.6685 0.9706; 0.8353 0.9174 0.9704"}}, "run_times": ["one route's r²SCAN+rVV10 relaxations and elastic bands in our DFT code, with starts and steps from PET-MAD (96 atoms): 745 s on 8 vCPUs (AMD EPYC 9755).", "a search for paths with PET-MAD, and its r²SCAN+rVV10 saddles in our DFT code, 2 runs (96 atoms): 2,504 to 6,043 s each on 16 vCPUs (AMD EPYC 9755).", "r²SCAN+rVV10 single points in our DFT code, with a search for lower electronic states and Bader charges (96 atoms): 816 s on 8 vCPUs (AMD EPYC 9755).", "the phases, bands and saddle relaxed again in r²SCAN, in our DFT code, with steps from PET-MAD (96 atoms): 769 s on 8 vCPUs (AMD EPYC 9755).", "r²SCAN single points in our DFT code, with a search for lower electronic states (96 atoms): 424 s on 8 vCPUs (AMD EPYC 9755).", "the phases, bands and saddle relaxed again in PBEsol, in our DFT code, with steps from PET-MAD (96 atoms): 561 s on 8 vCPUs (AMD EPYC 9755).", "PBEsol single points in our DFT code, with a search for lower electronic states (96 atoms): 139 s on 8 vCPUs (AMD EPYC 9755).", "the phases, bands and saddle relaxed again in LDA, in our DFT code, with steps from PET-MAD (96 atoms): 518 s on 8 vCPUs (AMD EPYC 9755).", "LDA single points in our DFT code, with a search for lower electronic states (96 atoms): 101 s on 8 vCPUs (AMD EPYC 9755).", "HSE06 single points in our DFT code, with a search for lower electronic states (96 atoms): 43 s on one H100.", "r²SCAN+rVV10 single points in our DFT code, with a search for lower electronic states and Berry phases (96 atoms): 724 s on 8 vCPUs (AMD EPYC 9755).", "r²SCAN single points in our DFT code, with a search for lower electronic states and Berry phases (96 atoms): 561 s on 8 vCPUs (AMD EPYC 9755).", "PBEsol single points in our DFT code, with a search for lower electronic states and Berry phases (96 atoms): 147 s on 8 vCPUs (AMD EPYC 9755).", "LDA single points in our DFT code, with a search for lower electronic states and Berry phases (96 atoms): 179 s on 8 vCPUs (AMD EPYC 9755)."]}